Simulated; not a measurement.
{"formula": "K2PdTeS", "space_group": "Imm2", "property": "relaxed structure and formation energy", "method": {"name": "r²SCAN+rVV10", "program": "dft"}, "notes": ["A learned potential took the relaxation's first steps, and DFT finished it. No distortion of lower symmetry was looked for, except any that an order of spins or orbitals brings, so the crystal may be unstable against one.", "The values with spin–orbit coupling rest on a further run, with no atom moved. All the others leave it out.", "The hull is built from a list of measured and predicted phases of these elements, in the same method. Most of those were relaxed by a learned potential and then loosely by DFT, which in a few left the potential's cell as it was.", "In our tests the cohesive energies of 22 transition metals missed by 0.4 eV per atom on average, and a compound carries its elements' errors in proportion.", "Our list of phases has no other structure of this formula, so none was compared.", "Without spin–orbit coupling, a narrow gap in r²SCAN+rVV10 of a compound of Sb, Te, Hg or Tl can be too wide as well as too narrow.", "With spin–orbit coupling a gap in r²SCAN+rVV10 is usually too narrow, so it needn't be nearer the real one than the gap without."], "structure": {"cell": {"a": 3.777, "b": 9.834, "c": 7.502}, "sites": [["K", "4d", 0, 0.1911, 0], ["Pd", "2a", 0, 0, 0.4488], ["Te", "2b", 0, 0.5, 0.1899], ["S", "2b", 0, 0.5, 0.7464]], "relaxed_in": "r²SCAN+rVV10", "before_relaxation": {"source": "a calculated one from the Open Quantum Materials Database", "space_group": "Imm2", "cell": {"a": 3.832, "b": 10.121, "c": 7.54}, "sites": [["K", "4d", 0, 0.1916, 0], ["Pd", "2a", 0, 0, 0.4407], ["Te", "2b", 0, 0.5, 0.1808], ["S", "2b", 0, 0.5, 0.7399]]}}, "values": {"formation_energy_eV_per_atom": -0.971, "energy_above_hull_meV_per_atom": 36, "cohesive_energy_eV_per_atom": 3.35, "band_gap_eV": 1.06, "gap_is_direct": false, "least_direct_gap_eV": 1.54, "density_g_per_cm3": 4.1, "volume_Å3_per_atom": 27.86, "magnetic_order": "none", "formation_energy_with_spin_orbit_eV_per_atom": -0.967, "band_gap_with_spin_orbit_eV": 0.91, "least_direct_gap_with_spin_orbit_eV": 1.43, "dimensions_of_bonding": 3, "is_polar": true, "nearest_neighbours_Å": {"Pd–S": 2.42, "Pd–Te": 2.61, "K–S": 3.24}, "neighbours": {"K": "3 S (2 at 3.24 and 1 at 3.58 Å), 3 Te (1 at 3.35 and 2 at 3.54 Å) and 2 Pd at 3.60 Å", "Pd": "2 S at 2.42 Å and 2 Te at 2.61 Å [PdS₂Te₂ square, angles 83 to 102°]", "Te": "2 Pd at 2.61 Å (92° apart) and 6 K (2 at 3.35 and 4 at 3.54 Å)", "S": "2 Pd at 2.42 Å (102° apart) and 6 K (4 at 3.24 and 2 at 3.58 Å)"}, "shortest_distances_of_other_pairs_Å": {"K–K": 3.76, "Pd–Pd": 3.78}, "lowest_mixture_of_other_formulas": [{"formula": "K2PdS2", "space_group": "Immm", "share_of_atoms": 0.5, "formation_energy_eV_per_atom": -1.085, "structure_is_from": "the Materials Project"}, {"formula": "K2PdTe2", "space_group": "Immm", "share_of_atoms": 0.5, "formation_energy_eV_per_atom": -0.928, "structure_is_from": "the Materials Project"}], "energy_above_that_mixture_meV_per_atom": 36}, "notes_on_the_results": {"notes": ["Through its 2 Te and 2 S, Pd shares edges with 2 Pd. That count leaves out K.", "The formation energy is relative to bcc K, fcc Pd (ferromagnetic in r²SCAN+rVV10, unlike the real metal; the moments lower that metal by about 10 meV per Pd atom), trigonal Te and orthorhombic S₈.", "No moments survive from a start with parallel spins.", "The band gap is indirect, from a point near k = (0.46, 0, 0) to a point near k = (0.27, 0, 0.5). The least direct gap lies at a point near k = (0.25, 0.01, 0.52). Here k is in the reciprocal axes of the conventional cell."], "on_the_method": {"known_error": "On compounds with a large volume per atom in our tests, it missed measured formation enthalpies by 0.06 eV per atom and volumes by 1.7% on average. Its competing phases and elements may have used any of our builds. Put on one zero, their energies agreed within 0.13 meV per atom in nine of ten, but about one magnetic run in fifty ended in another state."}}, "run_times": {"relaxation_and_ground_state": ["The learned potential PET-MAD, first guess at the structure, which DFT may not use (5 atoms): 12 s on 4 vCPUs (AMD EPYC).", "r²SCAN+rVV10 single point, 3 runs (5 atoms): from 8 s (48 k-points) to 20 s (288 k-points) on 4 vCPUs (Intel Xeon), summing to 44 s.", "r²SCAN+rVV10 relaxation (5 atoms, 72 k-points, 6 steps): 19 s on 4 vCPUs (Intel Xeon).", "r²SCAN+rVV10 single point with band energies, 5 runs (5 atoms, 72 k-points): from 11 s (bands at 17 k-points) to 23 s (bands at 102 k-points) on 4 vCPUs (Intel Xeon), summing to 77 s.", "r²SCAN+rVV10+SOC single point with band energies (5 atoms, 48 k-points, bands at 12 k-points): 17 s on 4 vCPUs (Intel Xeon).", "r²SCAN+rVV10+SOC single point with band energies (5 atoms, 48 k-points, with a search for the band edges over many further k-points): 11 s on 16 vCPUs (Intel Xeon).", "Together these used 14 vCPU-minutes."]}}